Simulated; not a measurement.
{"formula": "Ba4SrMo3O12", "space_group": "Immm", "property": "band gap", "method": {"name": "HSE06, without phonons or spin–orbit coupling", "program": "dft", "known_error": "In our one test on a magnet of a 4d or 5d metal HSE06's gap was about 2 eV wider than the measured one, and in 44 magnetic insulators of 3d metals it missed by 0.7 eV on average."}, "notes": ["An atomic sphere holds only a third to three quarters of a 4d or 5d ion's spin.", "The remaining notes are on the crystal's structure and ground state.", "The gap in r²SCAN+U may be too narrow, but a U on Mo or W can also open a gap in a crystal that is really a metal.", "r²SCAN+U can choose the wrong magnetic order, or give one to a crystal that really has none.", "With a U, an order of the d orbitals can distort a crystal far more than it really does."], "caution": "Some of these results are doubtful; see the notes after them.", "structure": {"cell": {"a": 8.321, "b": 8.398, "c": 8.429}, "sites": [["Ba", "8k", 0.25, 0.25, 0.25], ["Sr", "2a", 0, 0, 0], ["Mo", "2b", 0, 0.5, 0.5], ["Mo", "2c", 0.5, 0.5, 0], ["Mo", "2d", 0.5, 0, 0.5], ["O", "4e", 0.2781, 0, 0], ["O", "4f", 0.248, 0.5, 0], ["O", "4g", 0, 0.2792, 0], ["O", "4h", 0, 0.2568, 0.5], ["O", "4i", 0, 0, 0.271], ["O", "4j", 0.5, 0, 0.2515]], "relaxed_in": "r²SCAN+U (U = 2.7 eV on Mo)", "starting_structure": "a calculated one from the Alexandria database"}, "values": {"band_gap_eV": 0.78, "gap_type": null, "least_direct_gap_eV": null, "sizes_of_the_largest_moments_within_atomic_spheres_μB": {"Mo": 0.94}}, "ground_state": {"method": "r²SCAN+U", "program": "dft", "energy_above_hull_meV_per_atom": 53, "band_gap_eV": 0.71, "magnetic_order": "antiferromagnetic"}, "notes_on_the_results": {"notes": ["Whether the gap is direct is left open, since the calculated cell, of 40 atoms, is nearly 8 copies of a smaller one, whose bands it folds together.", "HSE06 can hold up moments and open a false gap in a compound of a 4d or 5d metal that is really a metal, as many ruthenates and molybdates are.", "The remaining notes are on the crystal's structure and ground state.", "The crystal's structure is within 0.1 Å of space group I4/mmm.", "The crystal's relaxation began in space group Im-3m with 20 atoms in the primitive cell, and didn't keep that symmetry."]}, "run_times": {"this_property": ["HSE06 single point with band energies, 2 runs (40 atoms, 3×3×3 k-mesh, bands at 8 k-points, spin-polarised): 66 s to 3.0 min each on 32 vCPUs.", "PBEsol+U single point, 2 runs (40 atoms, 4 k-points, spin-polarised): 27 to 28 s each on 4 vCPUs (Intel Xeon).", "PBEsol+U search for the lowest filling of the orbitals (40 atoms, 4 k-points, spin-polarised, light settings): 4.3 min on 4 vCPUs (Intel Xeon).", "Together these used 2.5 vCPU-hours."]}}